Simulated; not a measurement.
{"formula": "Si", "space_group": "P6_3/mmc", "property": "point defect", "of": {"defect": "As on Si's site"}, "method": {"name": "HSE06 supercell at one k-point, with the atoms held where r²SCAN left them after a search in PBEsol, and corrected for its size", "program": "VASP 6.6.1, with our DFT code for the band gap and the permittivities, and pydefect 0.10.1 for the correction", "known_error": "Twenty donors' levels were 0.13 eV from measured ones on average, but the eight deeper than 0.1 eV were 0.3 off and the worst 1.2."}, "notes": ["Charges from +1 to −1 were calculated, in a supercell of 48 atoms whose images lie 9.9 Å apart. There, at one mean-value k-point, away from Γ, VASP relaxed eight defect structures with PBEsol, and then, with r²SCAN, the best at each charge that the defect held. A relaxation stops, often at its first step in the second functional, once it is predicted to gain under 4 meV more in the first or 8 meV in the second, and that gain is counted. One that runs out of steps may have up to 50 meV left. The size correction (after Kumagai and Oba) uses a static permittivity of 11.4 to 12.3 by axis.", "Only the nearest neighbours are listed, so longer bonds may be left out.", "A shallow level's depth isn't the hybrid's own, since the model takes its mass and permittivity from the study in r²SCAN."], "caution": "Some of these results are doubtful; see the notes after them.", "structure": {"cell": {"a": 3.833, "c": 6.341}, "sites": [["Si", "4f", "1/3", "2/3", 0.0631]], "relaxed_in": "r²SCAN", "starting_structure": "a calculated one from the Materials Project"}, "values": {"host_band_gap_eV": 0.97, "stable_charges": [1, 0], "transition_levels": [{"charges": "+1/0", "above_valence_band_eV": 0.94, "below_conduction_band_eV": 0.03, "kind": "shallow donor"}]}, "measured": ["Measured on Si (Fd-3m): defect level below the conduction band 0.054 eV (for As, donor, shallow).", "Measured on Si (diamond, Fd-3m): defect level below the conduction band 0.054 eV (for As, donor).", "Measured on Si (Fd-3m): defect level below the conduction band 53.7 meV (for As, donor, substitutional).", "Measured on Si (Fd-3m): defect level below the conduction band 0.05 eV (for As, donor, substitutional)."], "ground_state": {"method": "r²SCAN", "program": "our DFT code", "energy_above_hull_meV_per_atom": 13, "magnetic_order": "none"}, "notes_on_the_results": {"notes": ["VASP then ran HSE06 on two of the defect's structures and on the perfect cell, with the atoms held. Those are the states that were stable in r²SCAN or might become so, and the hybrid hasn't tested any other charge. The valence-band top is the perfect cell's highest level, moved by r²SCAN's step from its k-point to the true top, and the gap of 1.0 eV is HSE06's by our DFT code.", "As the Fermi level rises through the gap, the defect's charge goes from +1 to 0. (+1/0) is shallow: no deeper state of its electron was found, and a hydrogen-like model with a calculated band mass of 0.28 free-electron masses binds it by roughly 0.028 eV. No negative state was found to be stable in the gap.", "Counting from the valence-band top, the study from r²SCAN's energies, in the same gap, has (+1/0) shallow, about 0.028 eV from the conduction-band bottom by a hydrogen-like model.", "At a charge of +1, it has 4 Si at 2.42 Å, where Si had 4 Si at 2.36 Å.", "At a charge of −1 the extra electrons spread widely from each of the search's usual starting structures that settled in PBEsol, whose conduction band lies too low. So four distorted starting structures were relaxed again at a k-point where that band lies 0.17 eV higher. The lowest structure that kept those electrons localised gave no such state back at the usual k-point, with its atoms held. A DX centre isn't ruled out.", "The remaining notes are on the crystal's structure and ground state.", "Another structure of this formula, a measured one (COD 4104917) in space group Fd-3m, lies 13 meV per atom below the crystal.", "At its size, the gap in r²SCAN is typically 20 to 40% too narrow, by our tests, and can be under half the real one."]}, "run_times": {"this_property": ["Our DFT code, r²SCAN single point (4 atoms, 144 k-points): 10 s on 4 vCPUs (Intel Xeon).", "Our DFT code, HSE06 single point with band energies (4 atoms, 245 k-points, bands at 2 k-points): 12 s on 16 vCPUs (AMD EPYC).", "Our DFT code, r²SCAN single point with band energies (4 atoms, 320 k-points, bands at 4 k-points): 13 s on 4 vCPUs (Intel Xeon).", "Our DFT code, r²SCAN DFPT Γ-point phonons, permittivity and Born charges with their ground state (4 atoms, 320 k-points, 1,568-point k-mesh for the density and further k-points of its own for the field's response): 2.9 min on 4 vCPUs (Intel Xeon).", "pydefect, finite-size charge corrections, 10 runs: 1 to 3 s each on 4 vCPUs, summing to 19 s.", "Its runs, timed or not, include those on the perfect crystal, and the semilocal search for the defect's structures."]}}